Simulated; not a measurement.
{"formula": "AgNb2S4", "space_group": "P3m1", "property": "Bader charges", "method": {"name": "r²SCAN+rVV10, with Bader's analysis of the density", "program": "our DFT code", "known_error": "In our tests on over 100 crystals, our DFT code's and VASP's mean charges of an element differed by 0.01 e in the median, and by about 0.3 e at most, in perchlorates, where our DFT code's match a calculation with all the electrons."}, "notes": ["Sites are numbered by element in the order of the structure's list, and are given only where an element's atoms differ by 0.05 e or more.", "A Bader charge is not an oxidation state: in a salt it's usually smaller, and in an alloy it also counts how the atoms share the space.", "Our own script averages the atoms' charges, and gives any maximum of the density on a bond between two like atoms of a non-metal or metalloid to those atoms.", "Electrons between the atoms, as in an electride, count as an atom's unless the density has a maximum there."], "caution": "The crystal's structure or ground state is in some doubt; see the notes after the results.", "structure": {"cell": {"a": 3.369, "c": 13.389}, "sites": [["Ag", "1a", 0, 0, 0], ["Nb", "1a", 0, 0, 0.254], ["Nb", "1b", "1/3", "2/3", 0.7047], ["S", "1a", 0, 0, 0.5922], ["S", "1a", 0, 0, 0.8207], ["S", "1b", "1/3", "2/3", 0.1366], ["S", "1b", "1/3", "2/3", 0.3668]], "relaxed_in": "r²SCAN+rVV10", "starting_structure": "a calculated one from the Materials Project"}, "values": {"mean_charges_e": {"Ag": 0.42, "Nb": 1.64, "S": -0.92}, "charges_of_unlike_sites_e": {"S1": -0.87, "S2": -0.93, "S3": -1.02, "S4": -0.87}, "mean_basin_volumes_Å3": {"Ag": 19.5, "Nb": 13.0, "S": 21.6}}, "ground_state": {"method": "r²SCAN+rVV10", "program": "our DFT code", "energy_above_hull_meV_per_atom": 12, "magnetic_order": "ferromagnetic", "kind_of_order_is_decided_in_this_method": false}, "notes_on_the_results": {"notes": ["The remaining notes are on the crystal's structure and ground state.", "DFT often gives a metal weak moments that the real one lacks, so this one's may not be real."]}, "run_times": {"this_property": ["Our DFT code, r²SCAN+rVV10 single point with Bader charges (7 atoms, 900 k-points, spin-polarised): 34 s on 16 vCPUs (AMD EPYC)."]}}